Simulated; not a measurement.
{"formula": "HfAu3", "space_group": "Pmmn", "property": "relaxed structure and ground state", "method": {"name": "PBE", "program": "VASP 6.6.1", "in_general": "The crystal is relaxed with density functional theory in VASP, a plane-wave PAW code, using PBE, a GGA functional, with spin. DFT starts from a learned potential's guess (PET-MAD or PET-OMat) where that lies near the starting structure, and from the starting structure too where the guess goes far. A few collinear magnetic orders are tried wherever a moment survives, and the relaxation keeps the starting symmetry unless such an order lowers it. All this is at 0 K, for perfectly ordered crystals, without zero-point energy, spin–orbit coupling, a Hubbard U or long-range dispersion forces. VASP gives the energies, forces and stresses, and our own optimiser moves the atoms and the cell, with the stress corrected for the finite cutoff."}, "structure": {"origin_choice": 2, "cell": {"a": 4.862, "b": 6.102, "c": 4.947}, "sites": [["Hf", "2a", 0.25, 0.25, 0.1614], ["Au", "2b", 0.25, 0.75, 0.1568], ["Au", "4e", 0.25, 0.5021, 0.6651]], "relaxed_in": "PBE", "starting_structure": "a calculated one from the Materials Project", "before_relaxation": {"space_group": "Pmmn", "origin_choice": 2, "cell": {"a": 4.835, "b": 6.029, "c": 4.912}, "sites": [["Hf", "2a", 0.25, 0.25, 0.1597], ["Au", "2b", 0.25, 0.75, 0.1541], ["Au", "4e", 0.25, 0.5019, 0.6632]]}}, "values": {"volume_Å3_per_atom": 18.35, "density_g_per_cm3": 17.41, "formation_energy_eV_per_atom": -0.488, "band_gap_eV": 0.0, "magnetic_order": "none"}, "notes_on_the_results": {"notes": ["Relaxed HfAu₃: space group Pmmn, 8 atoms in the primitive cell, 18.35 Å³ per atom, 17.41 g/cm³", "Neighbours: Hf has 12 Au at 2.90 to 3.05 Å [anticuboctahedron]. Au1 has 8 Au (2 at 2.86, 2 at 2.93 and 4 at 3.01 Å) and 4 Hf (2 at 2.90 and 2 at 3.05 Å) [anticuboctahedron]. Au2 has 8 Au at 2.86 to 3.08 Å and 4 Hf (1 at 2.90, 1 at 2.93 and 2 at 2.99 Å) [anticuboctahedron].", "Formation energy: −0.488 eV per atom, from hcp Hf (space group P6_3/mmc) and fcc Au (space group Fm-3m).", "Magnetism: no moments. No lower state came from starting with parallel spins.", "Band gap (PBE): none, so it is a metal. The density of states at the Fermi level, averaged over about 0.1 eV, is 0.43 per eV per atom."]}, "run_times": {"this_calculation": ["VASP, PBE single point, 4 runs (8 atoms): from 43 s (36 k-points, spin-polarised, light settings) to 71 s (160 k-points, spin-polarised, light settings) on 16 vCPUs, summing to 3.8 min.", "The learned potential PET-OMat, finite-difference Hessian to precondition DFT's relaxation, 2 runs (8 atoms): 10 to 14 s each on 4 vCPUs (AMD EPYC).", "VASP, PBE relaxation, 2 runs (8 atoms): 2.8 min (336 k-points, 2 steps) and 3.8 min (150 k-points, 4 steps) on 16 vCPUs.", "VASP, PBE single point with band energies (8 atoms, 300 k-points, bands at 170 k-points): 2.9 min on 16 vCPUs (Intel Xeon).", "Together these used 3.5 vCPU-hours."]}}